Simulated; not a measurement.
{"formula": "Ca4Ta2O9", "space_group": "P2_1/c", "property": "phonon spectrum", "method": {"name": "harmonic phonons by finite displacements in r²SCAN", "program": "The DFT code for the forces and phonopy 4.13 for the interpolation, with our own scripts for the force constants and sums", "known_error": "In our tests of r²SCAN on insulators without moments, the highest optical frequency at Γ, without any longitudinal shift, was typically 1.3% from the measured one (91 crystals) and the entropy at 298 K 1.2% (62), with nine in ten within about 6 and 4%, but one soft polar mode was 30% too low."}, "notes": ["The force constants are from frozen waves at 8 distinct wavevectors, on a superlattice that is at least 11 Å across.", "The LO–TO splitting is from Born charges and ε∞ found by perturbation theory with r²SCAN.", "The optical frequencies at Γ are without the shift of the longitudinal modes.", "The sums over the modes are given whether or not the crystal survives to each temperature, and leave out anharmonicity and thermal expansion.", "An instability between the calculated wavevectors could be missed, as could a weak one to a uniform strain.", "The Debye temperature is that of a Debye spectrum with the same mean frequency, and can lie far from the usual one, which rests on the sound waves.", "The dispersion's lines are in the reciprocal axes of the conventional cell, and run from Γ up to the wave that doubles the primitive cell. A point with * is interpolated, which is least sure for the lowest branches, and can make a real mode imaginary. At ζ = 0 the longitudinal modes have their shift for that direction. Only the lowest and the highest modes are listed, and … stands for the rest.", "Wavevectors q are in the reciprocal axes of the conventional cell.", "The values leave out spin–orbit coupling.", "The remaining notes are on the crystal's structure and ground state.", "In a wide-gap oxide of Ti, V, Nb, Ta, Mo or W, the gap in r²SCAN is typically 0 to 15% below the measured edge of absorption, by our tests."], "values": {"has_imaginary_modes": false, "highest_frequency_cm-1": 817, "optical_frequencies_at_gamma_cm-1": [66, 70, 78, 82, 83, 84, 87, 89, 99, 99, 102, 105, 106, 113, 114, 115, 117, 124, 127, 130, 130, 133, 134, 136, 145, 145, 147, 150, 151, 153, 161, 166, 168, 168, 168, 173, 179, 179, 182, 182, 184, 188, 190, 190, 190, 192, 197, 197, 198, 200, 202, 202, 205, 213, 214, 217, 218, 221, 223, 223, 226, 228, 236, 236, 237, 240, 241, 242, 245, 248, 254, 259, 260, 261, 261, 264, 266, 269, 273, 274, 275, 278, 283, 287, 288, 290, 294, 295, 296, 297, 299, 300, 303, 308, 315, 315, 318, 324, 324, 326, 327, 327, 328, 332, 336, 340, 347, 349, 354, 361, 368, 378, 378, 381, 386, 386, 394, 400, 404, 405, 408, 411, 418, 421, 421, 429, 438, 445, 450, 450, 452, 453, 454, 462, 464, 465, 471, 473, 478, 480, 482, 504, 506, 508, 509, 520, 520, 527, 530, 531, 533, 548, 607, 610, 612, 613, 616, 618, 625, 628, 630, 632, 634, 637, 650, 650, 705, 722, 732, 790, 791, 798, 800, 801, 801, 807, 814], "highest_longitudinal_frequency_at_gamma_cm-1": 817, "frequencies_at_zone_boundary_cm-1": {"q = (0, 0, 1/2)": [40, 40, 43, 43, 72, 72, 85, 85, 88, 88, 93, 93, 100, 100, 105, 105, 112, 112, 116, 116, 127, 127, 129, 129, 132, 132, 134, 134, 145, 145, 155, 155, 161, 161, 166, 166, 171, 171, 173, 173, 181, 181, 183, 183, 187, 187, 193, 193, 196, 196, 197, 197, 203, 203, 206, 206, 212, 212, 218, 218, 219, 219, 225, 225, 232, 232, 237, 237, 246, 246, 247, 247, 254, 254, 259, 259, 263, 263, 264, 264, 273, 273, 278, 278, 281, 281, 285, 285, 290, 290, 296, 296, 298, 298, 306, 306, 312, 312, 315, 315, 323, 323, 326, 326, 329, 329, 341, 341, 344, 344, 353, 353, 375, 375, 383, 383, 388, 388, 390, 390, 406, 406, 407, 407, 418, 418, 426, 426, 436, 436, 449, 449, 453, 453, 454, 454, 462, 462, 469, 469, 477, 477, 482, 482, 504, 504, 509, 509, 520, 520, 531, 531, 532, 532, 608, 608, 613, 613, 617, 617, 626, 626, 631, 631, 635, 635, 650, 650, 710, 710, 727, 727, 791, 791, 798, 798, 801, 801, 815, 815], "q = (1/2, 0, 1/2)": [55, 55, 59, 59, 76, 76, 82, 82, 90, 90, 94, 94, 101, 101, 108, 108, 110, 110, 121, 121, 123, 123, 130, 130, 132, 132, 144, 144, 151, 151, 155, 155, 156, 156, 164, 164, 166, 166, 176, 176, 179, 179, 180, 180, 187, 187, 188, 188, 196, 196, 197, 197, 201, 201, 205, 205, 212, 212, 219, 219, 223, 223, 228, 228, 232, 232, 234, 234, 237, 237, 247, 247, 251, 251, 253, 253, 261, 261, 268, 268, 276, 276, 281, 281, 284, 284, 294, 294, 294, 294, 302, 302, 308, 308, 309, 309, 314, 314, 321, 321, 324, 324, 331, 331, 332, 332, 341, 341, 343, 343, 350, 350, 363, 363, 374, 374, 382, 382, 393, 393, 398, 398, 410, 410, 426, 426, 433, 433, 435, 435, 450, 450, 450, 450, 457, 457, 463, 463, 469, 469, 474, 474, 479, 479, 511, 511, 516, 516, 527, 527, 534, 534, 539, 539, 560, 560, 611, 611, 619, 619, 626, 626, 629, 629, 640, 640, 642, 642, 719, 719, 742, 742, 789, 789, 798, 798, 804, 804, 808, 808], "q = (1/2, 0, 0)": [61, 64, 65, 66, 69, 69, 70, 72, 92, 93, 99, 99, 103, 104, 105, 108, 113, 117, 119, 121, 123, 124, 124, 125, 130, 138, 138, 143, 146, 146, 146, 150, 159, 161, 161, 167, 172, 175, 176, 176, 177, 181, 182, 183, 185, 187, 190, 190, 190, 192, 194, 195, 196, 202, 202, 205, 206, 215, 218, 222, 227, 228, 230, 232, 235, 236, 237, 238, 240, 241, 243, 246, 248, 249, 252, 253, 262, 264, 267, 268, 270, 273, 274, 278, 281, 283, 287, 298, 298, 298, 303, 304, 306, 307, 309, 310, 312, 319, 321, 323, 325, 325, 326, 328, 333, 334, 339, 341, 342, 344, 348, 351, 362, 370, 372, 377, 378, 384, 389, 392, 400, 401, 406, 412, 423, 428, 432, 433, 434, 436, 446, 447, 455, 456, 458, 461, 464, 464, 465, 467, 470, 474, 479, 479, 512, 513, 514, 515, 521, 524, 529, 532, 545, 552, 553, 567, 611, 613, 614, 624, 626, 628, 628, 630, 638, 640, 640, 643, 724, 727, 731, 736, 789, 790, 798, 799, 805, 807, 807, 808], "q = (1/2, 1/2, 1/2)": [72, 72, 82, 82, 85, 85, 89, 89, 92, 92, 99, 99, 100, 100, 105, 105, 107, 107, 112, 112, 118, 118, 120, 120, 124, 124, 130, 130, 144, 144, 145, 145, 148, 148, 151, 151, 163, 163, 167, 167, 172, 172, 182, 182, 184, 184, 188, 188, 190, 190, 199, 199, 202, 202, 206, 206, 209, 209, 214, 214, 224, 224, 227, 227, 230, 230, 236, 236, 236, 236, 240, 240, 248, 248, 251, 251, 263, 263, 267, 267, 271, 271, 272, 272, 281, 281, 286, 286, 289, 289, 302, 302, 305, 305, 314, 314, 320, 320, 325, 325, 335, 335, 341, 341, 342, 342, 357, 357, 364, 364, 375, 375, 378, 378, 379, 379, 383, 383, 386, 386, 390, 390, 404, 404, 407, 407, 419, 419, 422, 422, 428, 428, 460, 460, 466, 466, 475, 475, 477, 477, 483, 483, 493, 493, 506, 506, 508, 508, 520, 520, 526, 526, 537, 537, 543, 543, 617, 617, 618, 618, 628, 628, 628, 628, 637, 637, 650, 650, 720, 720, 738, 738, 796, 796, 796, 796, 800, 800, 801, 801], "q = (1/2, 1/2, 0)": [74, 74, 82, 82, 86, 86, 91, 91, 93, 93, 95, 95, 101, 101, 103, 103, 107, 107, 112, 112, 119, 119, 122, 122, 124, 124, 131, 131, 139, 139, 143, 143, 145, 145, 151, 151, 163, 163, 169, 169, 176, 176, 181, 181, 185, 185, 187, 187, 190, 190, 198, 198, 201, 201, 210, 210, 212, 212, 217, 217, 218, 218, 221, 221, 225, 225, 235, 235, 242, 242, 244, 244, 249, 249, 254, 254, 260, 260, 264, 264, 267, 267, 273, 273, 283, 283, 286, 286, 291, 291, 302, 302, 308, 308, 316, 316, 318, 318, 325, 325, 328, 328, 335, 335, 352, 352, 354, 354, 368, 368, 369, 369, 374, 374, 381, 381, 386, 386, 387, 387, 393, 393, 402, 402, 406, 406, 418, 418, 422, 422, 427, 427, 459, 459, 470, 470, 472, 472, 480, 480, 485, 485, 488, 488, 506, 506, 507, 507, 519, 519, 524, 524, 541, 541, 543, 543, 617, 617, 618, 618, 628, 628, 629, 629, 637, 637, 649, 649, 721, 721, 737, 737, 796, 796, 796, 796, 800, 800, 801, 801], "q = (0, 1/2, 0)": [77, 77, 83, 83, 86, 86, 89, 89, 93, 93, 96, 96, 102, 102, 109, 109, 110, 110, 112, 112, 118, 118, 122, 122, 129, 129, 134, 134, 138, 138, 142, 142, 144, 144, 156, 156, 158, 158, 169, 169, 171, 171, 176, 176, 181, 181, 187, 187, 189, 189, 195, 195, 198, 198, 206, 206, 211, 211, 215, 215, 222, 222, 230, 230, 231, 231, 234, 234, 240, 240, 248, 248, 253, 253, 257, 257, 259, 259, 266, 266, 272, 272, 279, 279, 283, 283, 288, 288, 297, 297, 298, 298, 307, 307, 314, 314, 318, 318, 332, 332, 334, 334, 339, 339, 344, 344, 349, 349, 354, 354, 366, 366, 377, 377, 381, 381, 386, 386, 388, 388, 394, 394, 401, 401, 411, 411, 415, 415, 420, 420, 428, 428, 460, 460, 468, 468, 475, 475, 480, 480, 483, 483, 489, 489, 507, 507, 511, 511, 522, 522, 528, 528, 532, 532, 536, 536, 623, 623, 625, 625, 627, 627, 630, 630, 633, 633, 647, 647, 720, 720, 736, 736, 796, 796, 796, 796, 800, 800, 800, 800], "q = (0, 1/2, 1/2)": [81, 81, 81, 81, 85, 85, 86, 86, 93, 93, 98, 98, 104, 104, 105, 105, 110, 110, 114, 114, 118, 118, 124, 124, 131, 131, 134, 134, 136, 136, 138, 138, 146, 146, 152, 152, 163, 163, 168, 168, 172, 172, 176, 176, 183, 183, 185, 185, 191, 191, 192, 192, 196, 196, 206, 206, 206, 206, 216, 216, 221, 221, 229, 229, 236, 236, 238, 238, 242, 242, 247, 247, 254, 254, 254, 254, 259, 259, 263, 263, 272, 272, 282, 282, 283, 283, 286, 286, 298, 298, 298, 298, 308, 308, 314, 314, 322, 322, 324, 324, 335, 335, 336, 336, 349, 349, 349, 349, 359, 359, 363, 363, 374, 374, 380, 380, 386, 386, 389, 389, 396, 396, 402, 402, 410, 410, 415, 415, 418, 418, 427, 427, 465, 465, 465, 465, 476, 476, 478, 478, 486, 486, 486, 486, 508, 508, 510, 510, 524, 524, 526, 526, 534, 534, 534, 534, 624, 624, 625, 625, 628, 628, 630, 630, 633, 633, 647, 647, 722, 722, 735, 735, 796, 796, 796, 796, 800, 800, 801, 801]}, "dispersion_cm-1": {"(ζ, 0, 0)": {"ζ = 0": [0, 0, 0, 66, 70, 78, 82, 83, 86, 87, 89, 99, 99, 102, 105, 105, 113, "…", 800, 801, 802, 812, 814], "ζ = 1/4*": [35, 38, 64, 65, 67, 76, 78, 82, 86, 89, 90, 97, 99, 104, 107, "…", 798, 803, 804, 811, 811], "ζ = 1/2": [61, 64, 65, 66, 69, 69, 70, 72, 92, 93, 99, 99, 103, 104, 105, "…", 799, 805, 807, 807, 808]}, "(0, ζ, 0)": {"ζ = 0": [0, 0, 0, 66, 70, 78, 82, 84, 84, 87, 89, 99, 99, 105, 105, 105, 113, "…", 800, 801, 801, 807, 814], "ζ = 1/4*": [48, 51, 73, 82, 83, 84, 87, 88, 93, 93, 97, 101, 101, 103, 103, 105, "…", 798, 799, 801, 806, 810], "ζ = 1/2": [77, 77, 83, 83, 86, 86, 89, 89, 93, 93, 96, 96, 102, 102, 109, 109, 110, 110, 112, 112, 118, 118, 122, 122, 129, 129, 134, 134, 138, 138, "…", 736, 736, 796, 796, 796, 796, 800, 800, 801, 801]}, "(0, 0, ζ)": {"ζ = 0": [0, 0, 0, 66, 70, 78, 82, 83, 87, 89, 90, 99, 99, 102, 105, 106, 113, "…", 800, 801, 802, 814, 817], "ζ = 1/4*": [21, 22, 38, 57, 61, 80, 84, 87, 89, 90, 91, 98, 100, 100, 105, "…", 800, 801, 801, 814, 816], "ζ = 1/2": [40, 40, 43, 43, 72, 72, 85, 85, 88, 88, 93, 93, 100, 100, 105, 105, 112, 112, 116, 116, 127, 127, 129, 129, 132, 132, 135, 135, 145, 145, "…", 727, 727, 791, 791, 798, 798, 801, 801, 815, 815]}}, "density_of_states": {"bin_width_cm-1": 50, "percent_of_modes": [0, 6, 11, 11, 11, 10, 10, 8, 6, 7, 6, 1, 7, 0, 2, 3, 2]}, "mean_frequency_cm-1": 336, "mean_frequency_by_element_cm-1": {"Ca": 223, "Ta": 177, "O": 421}, "debye_temperature_of_the_mean_frequency_K": 645, "widest_gap_cm-1": 55, "branch_groups": [{"branches": 144, "range_cm-1": [0, 493], "kinetic_energy_percent": {"O": 51, "Ca": 33, "Ta": 16}}, {"branches": 24, "range_cm-1": [504, 650], "kinetic_energy_percent": {"O": 96}}, {"branches": 4, "range_cm-1": [705, 749], "kinetic_energy_percent": {"O": 93}}, {"branches": 8, "range_cm-1": [789, 817], "kinetic_energy_percent": {"O": 98}}], "zero_point_energy_meV_per_atom": 62.5, "vibrational_free_energy_meV_per_atom": {"50 K": 62, "100 K": 61, "200 K": 51, "298 K": 34, "600 K": -56, "1000 K": -231}, "vibrational_entropy_J_per_K_mol_atoms": {"50 K": 1.2, "100 K": 4.9, "200 K": 13.3, "298 K": 20.5, "600 K": 35.7, "1000 K": 47.9}, "isochoric_heat_capacity_J_per_K_mol_atoms": {"50 K": 2.9, "100 K": 8.4, "200 K": 15.9, "298 K": 19.6, "600 K": 23.3, "1000 K": 24.3}, "isochoric_specific_heat_at_298_K_J_per_g_K": 0.442, "mean_on_site_force_constant_N_per_m": {"Ca": 139, "Ta": 518, "O": 201}, "rms_displacement_along_one_axis_at_298_K_Å": {"Ca": 0.083, "Ta": 0.058, "O": 0.086}, "rms_displacement_along_one_axis_at_0_K_Å": {"Ca": 0.048, "Ta": 0.027, "O": 0.057}, "rms_displacement_by_axis_at_298_K_Å": {"Ca": {"a": 0.085, "b": 0.082, "c": 0.088}, "Ta": {"a": 0.058, "b": 0.058, "c": 0.058}, "O": {"a": 0.088, "b": 0.084, "c": 0.089}}}, "structure": {"cell": {"a": 9.807, "b": 5.519, "c": 17.046, "beta": 124.04}, "sites": [["Ca", "2a", 0, 0, 0], ["Ca", "2d", 0.5, 0, 0.5], ["Ca", "4e", 0.0463, 0.0196, 0.395], ["Ca", "4e", 0.2855, 0.5033, 0.7709], ["Ca", "4e", 0.3773, 0.0183, 0.0715], ["Ta", "4e", 0.174, 0.5079, 0.3358], ["Ta", "4e", 0.3322, 0.5105, 0.1641], ["O", "4e", 0.0458, 0.699, 0.7498], ["O", "4e", 0.1226, 0.6154, 0.4238], ["O", "4e", 0.172, 0.1702, 0.5533], ["O", "4e", 0.1979, 0.7039, 0.6293], ["O", "4e", 0.2236, 0.0923, 0.735], ["O", "4e", 0.2638, 0.2103, 0.4038], ["O", "4e", 0.378, 0.6783, 0.3987], ["O", "4e", 0.4434, 0.6183, 0.1069], ["O", "4e", 0.48, 0.2089, 0.2176]], "relaxed_in": "r²SCAN", "starting_structure": "a calculated one from the Materials Project"}, "ground_state": {"method": "r²SCAN", "program": "dft", "energy_above_hull_meV_per_atom": 0, "magnetic_order": "none"}, "notes_on_the_results": {"notes": ["The zone's boundary is listed only where a wave doubles the cell. The softest mode there has 56% of its kinetic energy on Ta, 23% on Ca and 21% on O, and moves the atoms mostly along b."]}, "run_times": {"this_property": ["r²SCAN single point, 418 runs: from 11 s (60 atoms, 16 k-points) to 2.4 min (120 atoms, 8 k-points) on 16 vCPUs, summing to 4.9 h.", "r²SCAN DFPT permittivity and Born charges with their ground state (60 atoms, 16 k-points, further k-points of its own for the field's response): 60 s on 16 vCPUs (AMD EPYC).", "phonopy, phonon spectrum and thermal properties from given force constants (60 atoms): 20 s on 4 vCPUs (AMD EPYC).", "phonopy, phonon density of states from given force constants (60 atoms): 7 s on 4 vCPUs (AMD EPYC).", "phonopy, phonon dispersion from given force constants (60 atoms): 2 s on 4 vCPUs (AMD EPYC).", "Together these used 78 vCPU-hours."]}}